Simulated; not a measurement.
{"material": "amorphous Ta₆₅Sc₃₅ oxide", "nominal_atomic_percent": {"O": 68.25, "Sc": 11.11, "Ta": 20.63}, "how_its_cells_were_made": "The learned potential PET-MAD-S 1.6 cooled 6 melts of about 101 atoms (starting temperature 4000 to 4400 K) at 88 to 97 K/ps, with its pressure corrected to DFT's, to 45% of their starting temperature, and then to 300 K in a few ps. VASP, in r²SCAN+rVV10 without spin, then relaxed each glass's atoms and volume at 0 K. Springs kept the hot anions from pairing. So fast a quench leaves more disorder than a real glass has, and the composition may really crystallise or unmix.", "cell": "Number 2 of 6. One cell's values scatter about the glass's.", "atoms_in_the_cell": {"O": 69, "Sc": 11, "Ta": 21}, "structure": {"method": "A learned potential's quench, last relaxed in r²SCAN+rVV10 by our DFT code.", "cubic_cell_side_angstrom": 10.784, "positions_angstrom": {"O": [[3.01, 6.7, 1.47], [3.15, 1.6, 5.39], [6.91, 1.95, 6.33], [10.32, 0.38, 2.84], [7.9, 10.69, 8.88], [3.15, 3.15, 8.94], [6.9, 2.58, 8.91], [8.36, 1.84, 3.85], [4.56, 1.68, 7.52], [1.03, 10.06, 0.42], [8.11, 6.01, 0.61], [8.33, 3.35, 0.35], [1.0, 7.6, 0.36], [9.81, 1.12, 10.45], [2.37, 6.07, 9.28], [1.29, 9.8, 5.72], [8.9, 8.64, 6.97], [3.17, 8.1, 3.64], [5.32, 5.27, 2.01], [9.26, 8.82, 1.16], [7.62, 10.15, 2.93], [4.0, 10.01, 6.66], [9.24, 2.51, 8.47], [2.89, 4.38, 6.55], [3.5, 3.15, 3.31], [1.97, 0.89, 7.92], [0.5, 8.23, 7.67], [6.56, 10.24, 6.19], [4.48, 6.24, 7.78], [7.18, 7.52, 9.05], [3.84, 0.68, 10.35], [0.59, 2.6, 4.38], [2.44, 8.92, 9.15], [2.78, 7.59, 6.14], [5.46, 1.94, 4.24], [8.28, 5.23, 7.71], [10.7, 3.05, 1.76], [10.76, 5.04, 10.44], [8.81, 7.73, 3.76], [9.11, 5.24, 2.85], [4.9, 3.11, 0.05], [10.65, 10.4, 8.65], [2.36, 1.64, 1.74], [4.88, 0.65, 2.01], [1.05, 5.24, 4.35], [6.0, 5.17, 9.64], [9.26, 3.19, 5.87], [6.08, 4.27, 7.16], [2.45, 4.11, 0.87], [4.11, 5.5, 4.19], [0.85, 2.97, 7.4], [6.89, 0.76, 0.55], [6.68, 4.76, 4.62], [0.69, 5.7, 7.3], [9.7, 7.77, 9.55], [9.61, 10.17, 4.92], [0.58, 5.57, 1.99], [2.32, 10.44, 3.42], [0.4, 8.13, 3.11], [4.54, 10.45, 4.4], [6.49, 3.17, 2.27], [3.95, 9.11, 1.11], [10.24, 0.92, 6.66], [1.26, 2.04, 10.15], [6.01, 7.51, 3.47], [5.36, 9.75, 9.25], [6.63, 8.75, 0.57], [9.69, 6.11, 5.46], [6.65, 7.3, 6.49]], "Sc": [[6.5, 4.4, 0.63], [7.03, 9.21, 7.78], [0.42, 1.08, 1.16], [2.05, 8.72, 1.87], [9.76, 6.8, 7.56], [5.13, 3.48, 8.8], [6.83, 1.22, 2.68], [1.55, 3.81, 2.89], [0.16, 4.33, 5.9], [7.34, 6.69, 4.7], [3.55, 10.42, 8.57]], "Ta": [[8.01, 1.39, 9.94], [0.15, 1.57, 8.64], [5.28, 10.11, 0.37], [5.37, 3.97, 3.59], [4.4, 6.78, 2.92], [5.34, 0.77, 5.92], [3.57, 1.12, 3.32], [9.9, 1.43, 4.69], [10.43, 6.42, 3.63], [6.37, 6.06, 7.94], [3.13, 2.43, 0.02], [7.87, 3.28, 7.19], [1.73, 5.8, 0.24], [8.16, 7.75, 10.77], [9.67, 4.48, 1.11], [2.61, 6.14, 7.32], [2.72, 2.46, 7.04], [9.28, 9.45, 3.0], [10.43, 9.74, 6.72], [0.69, 8.86, 9.71], [2.99, 9.31, 5.14]]}}, "density": {"method": "The volume that VASP's r²SCAN+rVV10 gave after the learned potential's quench.", "known_error": "It was 4% from the measured density (root mean square) in 45 oxide glasses and dense films.", "g_per_cm3": 7.15}, "thermal_conductivity": {"method": "Calculated by the harmonic theory of Allen and Feldman, in r²SCAN+rVV10 without spin, by our plane-wave PAW DFT code. That relaxed the cell's atoms again at its volume, to 0.003 eV/Å, and found its force constants by perturbation theory, at 500 eV and Γ. They were interpolated to 4×4×4 wavevectors, with the long-ranged forces of the Born charges. A mode's diffusivity sums its couplings to the others by the heat flux, and we gave that sum's delta function a Gaussian's standard deviation of 1.1 meV, which is four spacings of the lower half of the modes. The modes have Bose–Einstein statistics, and the structure is frozen at every temperature. Anharmonicity, the long free paths of sound waves, any electrons' heat and a film's interfaces are left out.", "known_error": "It usually reads low, and it failed its check on films. For about 55 bulk oxide glasses at room temperature, it gave a median 0.8 of the measured value, and 0.65 to 1.1 for eight in ten. About a quarter of those were measured as diffusivities, which we multiplied by our own heat capacities. For 19 oxide and nitride films the median was 0.8 too, but that range was 0.5 to 1.6, and it predicted the changes between one laboratory's films no better than assuming none. In–Zn and In–Ga–Zn oxides read 0.45 to 0.75, and no oxide of Hf or Zr could be checked. Other temperatures are nearly unchecked, and the cold values can be much lower still, as Si₃N₄'s was at 100 K.", "at_300_k_w_per_m_k": 0.834, "along_x_y_and_z_at_300_k_w_per_m_k": [0.847, 0.841, 0.815], "by_temperature_w_per_m_k": {"100 K": 0.391, "150 K": 0.559, "200 K": 0.682, "250 K": 0.77, "300 K": 0.834, "400 K": 0.915, "500 K": 0.961, "600 K": 0.989}}, "dielectric_response": {"method": "Perturbation theory in r²SCAN+rVV10 by our DFT code, on a shifted 2×2×2 mesh, with the ions' part from the harmonic modes at Γ. One soft mode can dominate that part in a cell.", "known_error": "These weren't themselves checked against measurements. In 356 oxide cells both constants were a median 2% above those of a method in VASP, whose static constant erred by about 25% against measured oxides. That one was 1.6 to 1.8 times too high for five of nine films with much La or Zr, and only 0.4 to 0.6 of the four highest measured constants, those of Nb₂O₅, SrTa₂O₆, LaLuO₃ and a bismuth borate.", "electronic_dielectric_constant": 4.55, "static_dielectric_constant": 20.2, "mean_born_charges_e": {"O": -2.51, "Sc": 4.15, "Ta": 6.08}}, "run_times": ["r²SCAN+rVV10 relaxation, perturbation theory with a field and Allen–Feldman sums in our DFT code (101 atoms): 543 s on 16 vCPUs (AMD EPYC)."]}